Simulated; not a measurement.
{"formula": "GaAl3As4", "space_group": "P-43m", "property": "electric field gradients and quadrupole couplings", "method": {"name": "r²SCAN", "program": "dft", "known_error": "In our tests on 74 crystals, 83 quadrupole couplings of various elements lay typically 10% from the measured ones, and within 25% four times in five, though small ones can be far off."}, "notes": ["The gradients are for atoms at rest. Vzz is the tensor's principal value of largest size. A coupling is the size of eQVzz/h, for the isotope's tabulated quadrupole moment Q (Stone, IAEA, INDC(NDS)-0833, 2021).", "The remaining notes are on the crystal's structure and ground state.", "The gap in r²SCAN is typically 20 to 30% too narrow, by our tests."], "values": {"sites": {"Ga": {"Vzz_1e21_V_per_m2": 0.0}, "Al": {"Vzz_1e21_V_per_m2": -0.035, "asymmetry": 0.0, "isotope": "27Al", "quadrupole_coupling_size_MHz": 0.124, "highest_NQR_line_MHz": 0.037}, "As": {"Vzz_1e21_V_per_m2": 5.04, "asymmetry": 0.0, "Vzz_axis": "along ⟨111⟩ (towards a neighbouring Ga)", "isotope": "75As", "quadrupole_coupling_size_MHz": 37.9, "highest_NQR_line_MHz": 19.0}}}, "structure": {"cell": {"a": 5.677}, "sites": [["Ga", "1a", 0, 0, 0], ["Al", "3c", 0, 0.5, 0.5], ["As", "4e", 0.2504, 0.2504, 0.2504]], "relaxed_in": "r²SCAN", "starting_structure": "an ordered model of a disordered alloy, made by putting other elements into a structure from the Materials Project or the Crystallography Open Database and relaxing it with the learned potential PET-OMat"}, "ground_state": {"method": "r²SCAN", "program": "dft", "energy_above_hull_meV_per_atom": 3, "magnetic_order": "none"}, "notes_on_the_results": {"notes": ["Among the atoms of As, Vzz lies along 4 different directions.", "By Löwdin's projections, As's p orbital along the axis of Vzz holds 1.24 electrons, and the two across it 1.30 each on average. These counts move charge from anions to cations, so they compare only between sites with like neighbours, and to about 0.03 electron. In our tests an imbalance of under 0.2 electron followed the gradient poorly."]}, "run_times": {"this_property": ["r²SCAN single point with electric field gradients (8 atoms, 256 k-points): 6 s on 4 vCPUs (AMD EPYC).", "r²SCAN single point (8 atoms, 256 k-points): 8 s on 4 vCPUs (AMD EPYC).", "Together these used 56 vCPU-seconds."]}}